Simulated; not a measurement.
{"material": "amorphous Al₀.₇Nd₀.₃O₁.₅ on monolayer WS₂", "family": "amorphous insulators on monolayer channels", "design": {"channel": "WS2", "host": "Al", "guest": "Nd", "share": 0.3, "nitrogen": 0}, "what": "one periodic stack of amorphous Al₀.₇Nd₀.₃O₁.₅ and monolayer WS₂, with two interfaces", "formula": "Al35Nd15W12H8O79S24", "method": "A stack is periodic, with one perfect trigonal prismatic sheet of 12 formula units between the two faces of a film of the insulator. The film was melted and quenched alone by the learned potential PET-MAD, with every mass set to 25 u, and four hydrogens on each face, which extra anions balance (two H₂O in an oxide). Restraints kept it within 21 Å, the anions apart, and each hydrogen on an anion near its face. That potential, with D3's dispersion, laid the sheet on the film and set the stack's height. Then r²SCAN+rVV10 relaxed its atoms for up to about eight steps at Γ, and r²SCAN at one other k-point lined up the sheet and the film's middle by the potentials at their atoms. The insulator's edges are medians over 6 cells of the glass alone, which PET-MAD quenched and r²SCAN relaxed. They are from PBE0 with 1/ε∞ of exact exchange, in one snapshot of PET-MAD's zero-point and 300 K vibrations. The sheet is cut from the 2H crystal, as r²SCAN+rVV10 relaxes that. Its edges are the free sheet's in HSE06, each moved as spin–orbit coupling moves r²SCAN's. The code is our DFT code, but for the crystal, the spin–orbit shifts and the glass's ε∞, which are VASP's.", "check_against_measurements": {"summary": "This method failed its check, against 20 barriers for holes by photoemission on MoS₂ and WS₂ of one or more layers. A change of insulator was 1.31 eV off (root mean square), where 0.5 was allowed and predicting no change gives 1.28. The values were 1.0 eV off, and the worst, one each of TiO₂ and ZnO, 2.5 eV. Three changes of channel on silica were 0.95 eV off, against 0.57. Six conduction edges by internal photoemission were from 0.4 eV too low to 1.4 eV too high. These figures are from before hydrogen was tethered to the anions in the melt. The channel's gap, which the barrier for electrons subtracts, is unchecked, as are the density, the permittivity and the bonds.", "properties": {}}, "known_limit": "Where our DFT code holds a lanthanide's 4f shell in the core, it uses pslibrary's PAW files with an added f projector. That projector was set by agreement with VASP, so a repeat in VASP isn't wholly independent.", "caveats": ["The barriers rest on the dipoles of the film's faces, which the potential and the assumed amount of hydrogen set, and the standard errors leave that out. The potential feels no long-range field, and nothing keeps a film unpolarised. So a stack's barriers are for the film's middle, between faces whose own can differ by 2 eV. An insulator that is grown on a sheet may meet it quite differently, and its screening of the sheet's gap isn't included.", "A stack has a gap if r²SCAN gives it over 0.3 eV at its one k-point. The others are averaged in, and the mean is unsound if they are the majority.", "The learned potential treated Nd as La. DFT has Nd with its 4f shell in the core, so the edges leave out any 4f levels.", "By our own rule, a cell is partly crystallised if its cations' strongest Bragg peak is over half a perfect crystal's. Glassy ones have 0.15 to 0.4 of it, and some lie between.", "The hybrid's gaps of these glasses can miss those of real films by about 2 eV either way. Silica's is 9.9 eV against a measured 8.9 (Afanas'ev and Stesmans, 2000).", "The quick quench leaves defects in some films, such as molecules of water, or silicon with under four anions."], "against_photoemission": "This very pair wasn't compared. In the check's Al₂O₃ on monolayer WS₂, the barrier for holes is 0.32 eV above one group's measured value. This design may miss by another amount.", "this_stack": {"electron_barrier_ev": 2.515, "hole_barrier_ev": 1.721, "r2scan_gap_at_one_k_point_ev": 2.053}, "mean_of_all_stacks": {"electron_barrier_ev": 2.487, "hole_barrier_ev": 1.757, "percent_with_a_gap": 100.0}, "partly_crystallised": false, "strongest_bragg_peak_of_the_cations": 0.294, "closest_pair_across_without_hydrogen": {"atoms": "S–O", "angstrom": 2.92}, "hydrogens_on_no_anion": 0, "oxygens_with_two_or_more_hydrogens": 0, "quench_ps": 13.8, "structure_from_learned_potential": {"lattice_angstrom": [[10.97, 0.0, 0.0], [-5.485, 9.5, 0.0], [0.0, 0.0, 24.573]], "sites_fractional": [["W", 0.1662, 0.6321, 0.0544], ["S", 0.8333, 0.2989, 0.9912], ["S", 0.833, 0.2979, 0.119], ["W", 0.3332, 0.9656, 0.0543], ["S", 0.9985, 0.6316, 0.992], ["S", 0.0006, 0.6314, 0.1188], ["W", 0.1659, 0.1312, 0.0553], ["S", 0.8329, 0.7975, 0.9912], ["S", 0.8327, 0.798, 0.1188], ["W", 0.3337, 0.4648, 0.0548], ["S", 0.9989, 0.1306, 0.992], ["S", 0.9984, 0.1304, 0.1186], ["W", 0.5003, 0.7988, 0.0546], ["S", 0.1665, 0.463, 0.9925], ["S", 0.1642, 0.4626, 0.1167], ["W", 0.5006, 0.2991, 0.0554], ["S", 0.1663, 0.9652, 0.9918], ["S", 0.1675, 0.9658, 0.1189], ["W", 0.6661, 0.631, 0.0552], ["S", 0.3338, 0.2979, 0.992], ["S", 0.3324, 0.2989, 0.1184], ["W", 0.8321, 0.9639, 0.0551], ["S", 0.4994, 0.6311, 0.9912], ["S", 0.4993, 0.632, 0.1186], ["W", 0.6671, 0.1318, 0.0548], ["S", 0.333, 0.7977, 0.9907], ["S", 0.3342, 0.8011, 0.1171], ["W", 0.8322, 0.4644, 0.0555], ["S", 0.5002, 0.1327, 0.9907], ["S", 0.5001, 0.1319, 0.1183], ["W", 0.9998, 0.7982, 0.0555], ["S", 0.6661, 0.4649, 0.9916], ["S", 0.6662, 0.4653, 0.1192], ["W", 0.9973, 0.2962, 0.0549], ["S", 0.6667, 0.965, 0.9911], ["S", 0.666, 0.965, 0.1186], ["Al", 0.1153, 0.047, 0.528], ["O", 0.4033, 0.1897, 0.5221], ["Al", 0.5734, 0.7264, 0.8212], ["O", 0.712, 0.7091, 0.5967], ["Al", 0.3103, 0.497, 0.7568], ["Nd", 0.9224, 0.891, 0.4219], ["Al", 0.8411, 0.3422, 0.8138], ["Al", 0.3008, 0.5641, 0.3809], ["O", 0.5305, 0.3875, 0.3417], ["O", 0.4387, 0.461, 0.4887], ["O", 0.0054, 0.5771, 0.7172], ["O", 0.7115, 0.9678, 0.5757], ["Al", 0.1119, 0.3929, 0.8676], ["O", 0.0273, 0.4811, 0.283], ["O", 0.7511, 0.4813, 0.6439], ["O", 0.7458, 0.2483, 0.5725], ["O", 0.9251, 0.0955, 0.3795], ["O", 0.9869, 0.3384, 0.6396], ["O", 0.4624, 0.187, 0.7469], ["Al", 0.2626, 0.3295, 0.4635], ["O", 0.1888, 0.2349, 0.5245], ["O", 0.629, 0.5645, 0.2594], ["Al", 0.3977, 0.0904, 0.6884], ["O", 0.315, 0.2367, 0.4206], ["O", 0.2422, 0.2934, 0.3183], ["O", 0.2177, 0.4947, 0.8129], ["O", 0.1794, 0.2944, 0.8942], ["O", 0.2254, 0.0644, 0.7036], ["O", 0.4348, 0.2767, 0.2391], ["Al", 0.4826, 0.6413, 0.4759], ["O", 0.4746, 0.6548, 0.405], ["O", 0.1637, 0.9934, 0.4681], ["O", 0.5387, 0.1834, 0.4309], ["Nd", 0.8779, 0.0806, 0.7827], ["O", 0.6107, 0.5964, 0.846], ["O", 0.4882, 0.7999, 0.8609], ["O", 0.1002, 0.2996, 0.226], ["Nd", 0.8674, 0.7448, 0.8416], ["Al", 0.8758, 0.3252, 0.5176], ["Nd", 0.013, 0.1139, 0.29], ["O", 0.326, 0.5982, 0.3117], ["Nd", 0.1492, 0.673, 0.8004], ["Nd", 0.5547, 0.5938, 0.6716], ["O", 0.4268, 0.9495, 0.5629], ["Nd", 0.801, 0.1014, 0.649], ["O", 0.4074, 0.9423, 0.6727], ["O", 0.9367, 0.0175, 0.6959], ["Nd", 0.451, 0.0303, 0.8316], ["O", 0.4989, 0.9741, 0.3106], ["O", 0.3654, 0.8501, 0.7703], ["Nd", 0.3794, 0.0423, 0.2518], ["Al", 0.9337, 0.6247, 0.4922], ["O", 0.9325, 0.9433, 0.5268], ["Nd", 0.6846, 0.4273, 0.4149], ["Nd", 0.2065, 0.4814, 0.5985], ["O", 0.1836, 0.9741, 0.5814], ["Nd", 0.3476, 0.4366, 0.2439], ["Al", 0.3738, 0.8276, 0.617], ["O", 0.194, 0.7145, 0.6076], ["O", 0.2046, 0.4324, 0.4312], ["O", 0.8841, 0.3001, 0.7466], ["Al", 0.0839, 0.7861, 0.601], ["O", 0.9355, 0.6705, 0.5609], ["Al", 0.1956, 0.6238, 0.2761], ["O", 0.1073, 0.5472, 0.8894], ["O", 0.828, 0.6674, 0.4543], ["Al", 0.5941, 0.3883, 0.2735], ["Al", 0.8195, 0.1651, 0.4011], ["O", 0.7872, 0.7961, 0.3399], ["O", 0.9894, 0.7907, 0.6586], ["Nd", 0.5988, 0.9964, 0.4958], ["Al", 0.8571, 0.4125, 0.3089], ["O", 0.661, 0.2357, 0.8284], ["O", 0.357, 0.9417, 0.4278], ["Al", 0.1761, 0.5695, 0.4733], ["O", 0.9917, 0.8088, 0.7594], ["O", 0.726, 0.5987, 0.7342], ["O", 0.6279, 0.4311, 0.5551], ["O", 0.8651, 0.5164, 0.821], ["Al", 0.657, 0.3241, 0.6036], ["O", 0.8222, 0.3079, 0.3686], ["Al", 0.0897, 0.8349, 0.3012], ["Al", 0.3574, 0.2519, 0.3504], ["O", 0.8196, 0.5445, 0.3359], ["Al", 0.4939, 0.0504, 0.3755], ["Al", 0.0399, 0.9389, 0.7051], ["O", 0.1114, 0.6991, 0.4792], ["O", 0.2876, 0.6224, 0.2164], ["O", 0.1992, 0.8618, 0.8595], ["O", 0.4502, 0.7418, 0.6526], ["O", 0.3998, 0.4332, 0.6055], ["O", 0.4805, 0.1902, 0.6267], ["O", 0.6393, 0.0145, 0.3984], ["O", 0.7519, 0.8588, 0.8167], ["Al", 0.3712, 0.0694, 0.5736], ["O", 0.4751, 0.6732, 0.7566], ["Al", 0.014, 0.4252, 0.7022], ["O", 0.1249, 0.1593, 0.7864], ["Al", 0.899, 0.6527, 0.7109], ["O", 0.3832, 0.3866, 0.7459], ["O", 0.9319, 0.7362, 0.2594], ["Nd", 0.6001, 0.4095, 0.7984], ["Al", 0.1879, 0.7957, 0.4176], ["Al", 0.1774, 0.1636, 0.8557], ["O", 0.8409, 0.444, 0.4847], ["O", 0.6447, 0.7896, 0.4927], ["O", 0.7105, 0.3268, 0.265], ["O", 0.3399, 0.1813, 0.834], ["Al", 0.4432, 0.3683, 0.5472], ["O", 0.6542, 0.9788, 0.725], ["O", 0.826, 0.1819, 0.4736], ["Al", 0.3512, 0.1059, 0.451], ["O", 0.3759, 0.1033, 0.342], ["O", 0.2015, 0.4911, 0.7039], ["O", 0.7645, 0.9934, 0.2639], ["O", 0.2101, 0.7891, 0.2775], ["O", 0.0609, 0.4388, 0.5227], ["Al", 0.4772, 0.8444, 0.7183], ["Nd", 0.5914, 0.8327, 0.3282], ["O", 0.0324, 0.997, 0.8787], ["O", 0.3405, 0.6442, 0.5099], ["O", 0.1414, 0.0001, 0.2734], ["Al", 0.2943, 0.1976, 0.7601], ["Al", 0.7765, 0.658, 0.3013], ["O", 0.212, 0.6508, 0.4022], ["Al", 0.7583, 0.8492, 0.55], ["Al", 0.7653, 0.5869, 0.5871], ["O", 0.0783, 0.8236, 0.3725], ["O", 0.9362, 0.2776, 0.8491], ["H", 0.2563, 0.64, 0.1821], ["H", 0.0592, 0.3593, 0.2334], ["H", 0.7298, 0.0512, 0.248], ["H", 0.9353, 0.7835, 0.2262], ["H", 0.9965, 0.0142, 0.9121], ["H", 0.4803, 0.7768, 0.8989], ["H", 0.1744, 0.8932, 0.8921], ["H", 0.036, 0.5396, 0.914]]}, "structure_after_r2scan": {"lattice_angstrom": [[10.97, 0.0, 0.0], [-5.485, 9.5, 0.0], [0.0, 0.0, 24.573]], "sites_fractional": [["W", 0.1282, 0.5957, 0.055], ["S", 0.7941, 0.2615, 0.9914], ["S", 0.7944, 0.2611, 0.1199], ["W", 0.295, 0.9287, 0.055], ["S", 0.9602, 0.595, 0.9921], ["S", 0.9617, 0.5947, 0.1197], ["W", 0.1282, 0.0954, 0.0559], ["S", 0.7953, 0.7613, 0.9912], ["S", 0.7942, 0.761, 0.1195], ["W", 0.2946, 0.4273, 0.0552], ["S", 0.9613, 0.0946, 0.9918], ["S", 0.9603, 0.094, 0.1197], ["W", 0.461, 0.7613, 0.0552], ["S", 0.1276, 0.4274, 0.9923], ["S", 0.1257, 0.4265, 0.1178], ["W", 0.4618, 0.2621, 0.0561], ["S", 0.1281, 0.9284, 0.9921], ["S", 0.1285, 0.9284, 0.1197], ["W", 0.6284, 0.5941, 0.0552], ["S", 0.2957, 0.2609, 0.992], ["S", 0.2949, 0.262, 0.1199], ["W", 0.7947, 0.9276, 0.0555], ["S", 0.4611, 0.5941, 0.9912], ["S", 0.4625, 0.5945, 0.1189], ["W", 0.6285, 0.0949, 0.0556], ["S", 0.2949, 0.7619, 0.9909], ["S", 0.2956, 0.7644, 0.1184], ["W", 0.7943, 0.4276, 0.0559], ["S", 0.4621, 0.0958, 0.9915], ["S", 0.4614, 0.0946, 0.1197], ["W", 0.9613, 0.7616, 0.0558], ["S", 0.6279, 0.4272, 0.9915], ["S", 0.6286, 0.4287, 0.1199], ["W", 0.9597, 0.2601, 0.0553], ["S", 0.6282, 0.9283, 0.9916], ["S", 0.6278, 0.9274, 0.1194], ["Al", 0.1265, 0.0574, 0.5277], ["O", 0.4182, 0.2064, 0.5237], ["Al", 0.5811, 0.7442, 0.8179], ["O", 0.724, 0.7252, 0.5992], ["Al", 0.3192, 0.5123, 0.7549], ["Nd", 0.9413, 0.8955, 0.423], ["Al", 0.8413, 0.3519, 0.8094], ["Al", 0.3178, 0.5778, 0.382], ["O", 0.5452, 0.3954, 0.3424], ["O", 0.4505, 0.4748, 0.4923], ["O", 0.0169, 0.5862, 0.7176], ["O", 0.7309, 0.9865, 0.5761], ["Al", 0.1135, 0.4032, 0.8632], ["O", 0.0422, 0.4837, 0.2855], ["O", 0.7776, 0.5035, 0.6465], ["O", 0.7577, 0.2611, 0.5759], ["O", 0.9382, 0.099, 0.3832], ["O", 0.9994, 0.3494, 0.6375], ["O", 0.4664, 0.1979, 0.7456], ["Al", 0.276, 0.342, 0.4662], ["O", 0.1967, 0.2436, 0.5257], ["O", 0.6382, 0.5677, 0.2596], ["Al", 0.4021, 0.1012, 0.687], ["O", 0.3351, 0.2533, 0.4243], ["O", 0.2532, 0.2987, 0.3229], ["O", 0.2227, 0.5105, 0.81], ["O", 0.1761, 0.3012, 0.8919], ["O", 0.2293, 0.0748, 0.7023], ["O", 0.446, 0.2804, 0.2406], ["Al", 0.4942, 0.6537, 0.4784], ["O", 0.4907, 0.6703, 0.407], ["O", 0.1773, 0.0055, 0.4676], ["O", 0.5553, 0.1937, 0.4331], ["Nd", 0.8833, 0.0938, 0.7784], ["O", 0.614, 0.6112, 0.8428], ["O", 0.5014, 0.8266, 0.8561], ["O", 0.1164, 0.2874, 0.2262], ["Nd", 0.8659, 0.7508, 0.8311], ["Al", 0.8886, 0.3355, 0.5207], ["Nd", 0.0287, 0.1165, 0.2955], ["O", 0.3469, 0.6107, 0.3122], ["Nd", 0.1526, 0.6865, 0.7988], ["Nd", 0.563, 0.6117, 0.6712], ["O", 0.4415, 0.9647, 0.5608], ["Nd", 0.8131, 0.1194, 0.6486], ["O", 0.4124, 0.9542, 0.669], ["O", 0.9407, 0.0255, 0.6945], ["Nd", 0.4511, 0.0418, 0.8235], ["O", 0.5091, 0.9806, 0.3144], ["O", 0.366, 0.8566, 0.7657], ["Nd", 0.3849, 0.0469, 0.2595], ["Al", 0.9413, 0.6308, 0.492], ["O", 0.9437, 0.9471, 0.5246], ["Nd", 0.7074, 0.4327, 0.4132], ["Nd", 0.2201, 0.4977, 0.5986], ["O", 0.1974, 0.9857, 0.5809], ["Nd", 0.3596, 0.4384, 0.2507], ["Al", 0.3849, 0.8396, 0.6136], ["O", 0.205, 0.7233, 0.6059], ["O", 0.2211, 0.4458, 0.4323], ["O", 0.8869, 0.3075, 0.7423], ["Al", 0.0965, 0.7974, 0.5993], ["O", 0.947, 0.6842, 0.5596], ["Al", 0.2095, 0.6263, 0.2765], ["O", 0.1065, 0.555, 0.8874], ["O", 0.8348, 0.6695, 0.4523], ["Al", 0.6069, 0.3924, 0.274], ["Al", 0.8354, 0.1733, 0.404], ["O", 0.8046, 0.8058, 0.3398], ["O", 0.9962, 0.7974, 0.6562], ["Nd", 0.6157, 0.0091, 0.4975], ["Al", 0.8715, 0.4177, 0.3096], ["O", 0.6624, 0.2502, 0.8259], ["O", 0.3723, 0.9514, 0.4316], ["Al", 0.1881, 0.5794, 0.4744], ["O", 0.0024, 0.8159, 0.7562], ["O", 0.7331, 0.6093, 0.735], ["O", 0.6417, 0.4487, 0.5604], ["O", 0.8672, 0.527, 0.8186], ["Al", 0.6729, 0.3413, 0.6067], ["O", 0.8349, 0.3152, 0.3705], ["Al", 0.0967, 0.8311, 0.3021], ["Al", 0.3732, 0.2631, 0.3547], ["O", 0.8348, 0.5517, 0.3349], ["Al", 0.5071, 0.0578, 0.3791], ["Al", 0.0439, 0.945, 0.7024], ["O", 0.1196, 0.7057, 0.4791], ["O", 0.2834, 0.601, 0.2152], ["O", 0.2172, 0.8766, 0.8579], ["O", 0.461, 0.755, 0.6503], ["O", 0.4112, 0.4496, 0.6078], ["O", 0.4937, 0.2071, 0.6277], ["O", 0.6545, 0.0223, 0.4011], ["O", 0.7592, 0.8756, 0.8126], ["Al", 0.3865, 0.0842, 0.574], ["O", 0.4838, 0.6881, 0.7535], ["Al", 0.0252, 0.4351, 0.7002], ["O", 0.1285, 0.175, 0.7841], ["Al", 0.9001, 0.6492, 0.7055], ["O", 0.3929, 0.4011, 0.746], ["O", 0.9413, 0.7377, 0.2585], ["Nd", 0.5995, 0.4195, 0.7976], ["Al", 0.2031, 0.8066, 0.4194], ["Al", 0.1785, 0.1725, 0.853], ["O", 0.8477, 0.4498, 0.4874], ["O", 0.6537, 0.8049, 0.4953], ["O", 0.7244, 0.3319, 0.2659], ["O", 0.3415, 0.1905, 0.8318], ["Al", 0.4578, 0.3836, 0.5503], ["O", 0.6606, 0.9969, 0.723], ["O", 0.8388, 0.1927, 0.4763], ["Al", 0.3674, 0.1189, 0.4532], ["O", 0.3859, 0.1109, 0.347], ["O", 0.2126, 0.501, 0.7006], ["O", 0.7841, 0.0131, 0.2707], ["O", 0.2205, 0.7906, 0.2766], ["O", 0.0736, 0.4491, 0.5237], ["Al", 0.4842, 0.8586, 0.7152], ["Nd", 0.6126, 0.8488, 0.3347], ["O", 0.0395, 0.9984, 0.8747], ["O", 0.3509, 0.6548, 0.5124], ["O", 0.1486, 0.9992, 0.2761], ["Al", 0.2976, 0.2101, 0.7579], ["Al", 0.7868, 0.664, 0.3013], ["O", 0.2287, 0.6638, 0.4028], ["Al", 0.772, 0.8639, 0.551], ["Al", 0.7818, 0.6064, 0.5893], ["O", 0.0911, 0.8291, 0.3736], ["O", 0.9379, 0.2876, 0.8443], ["H", 0.2249, 0.5808, 0.1837], ["H", 0.0732, 0.3456, 0.2305], ["H", 0.7497, 0.0737, 0.258], ["H", 0.9506, 0.7979, 0.2283], ["H", 0.9949, 0.0127, 0.9061], ["H", 0.5107, 0.8216, 0.8949], ["H", 0.1724, 0.9151, 0.8803], ["H", 0.0216, 0.5384, 0.9053]]}, "definitions": "The barrier for holes is the channel's valence edge less the insulator's, and that for electrons is the insulator's conduction edge less the channel's. By our own rule, the glass's valence edge passes over one filled level for every 20 anions, which in oxides usually puts it 0.2 to 0.7 eV under the highest, and with nitrogen can put it further. Its conduction edge passes over up to as many empty levels that are spread over fewer than ten atoms.", "run_times": ["r²SCAN and HSE06 on the channel in our DFT code, 2 runs (3 to 12 atoms): 22 to 28 s each on 16 vCPUs (AMD EPYC, Intel Xeon).", "melt, quench and vibrations of the glass with PET-MAD, 6 runs (115 atoms): 969 to 2,540 s each on 4 vCPUs (AMD EPYC, Intel Xeon).", "r²SCAN relaxation of the glass in our DFT code, 6 runs (115 atoms): 91 to 423 s each on 16 vCPUs (AMD EPYC, Intel Xeon).", "levels of the glass in our DFT code, once with HSE06 and twice with dielectric-dependent PBE0, 6 runs (115 atoms): 174 to 506 s each on 16 vCPUs (AMD EPYC, Intel Xeon).", "melt and quench of the film with PET-MAD, 16 runs (137 atoms): 819 to 2,213 s each on 4 vCPUs (AMD EPYC, Intel Xeon).", "relaxation of the sheet on the film with PET-MAD and D3, 16 runs (173 atoms): 257 to 993 s each on 4 vCPUs (AMD EPYC, Intel Xeon).", "r²SCAN+rVV10 relaxation of the stack in our DFT code, 16 runs (173 atoms): 75 to 126 s each on 16 vCPUs (AMD EPYC, Intel Xeon)."]}